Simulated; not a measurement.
{"series": "Capture at the (+5/+4) level of interstitials in monoclinic HfO₂", "what_changes": "the atom that is put in", "about": "These values are gathered from the members' own records, and the series may have further members that aren't given here. A pair of members is compared in the methods that have both. The methods disagree on it if two put it in opposite orders, each by more than any stated margin, and it's otherwise too close to tell if one is within that margin. Signs are counted likewise. A percentage is null where the mean size is within the margin. Agreement between methods doesn't show that they're right.", "quantities": [{"quantity": "the level above the valence band, in eV", "methods_and_checks": ["DFT, in supercells of 120 to 224 sites, with the screened hybrid HSE06, r²SCAN with 1/ε∞ of exact exchange (DD-r²SCAN), the middle-range hybrid HISS and plain r²SCAN. Each has its own band edges and its own curves, along the line between the two charges' minima. A small v is a vacancy. HSE06's levels passed their lab check, missing 55 measured ones, mostly in Si, Ge and GaN, by 0.13 eV on average (10% of the gap), while HISS's and r²SCAN's failed it. HSE06's differences within a host missed by 0.14 eV, nearly their own mean size, its only three in oxides were about 0.4 eV too shallow, and no gate oxide or silicon nitride was checked."], "members": [{"member": "Mo_i", "note": "Its own record has further notes.", "HSE06": 1.3, "DD-r²SCAN": 1.6, "HISS": 1.59, "r²SCAN": 0.7}, {"member": "Ta_i", "note": "Its own record has further notes.", "DD-r²SCAN": 2.59, "HISS": 2.68, "r²SCAN": 1.5}, {"member": "W_i", "note": "Its own record has further notes.", "HSE06": 1.86, "DD-r²SCAN": 2.32, "HISS": 2.35, "r²SCAN": 1.23}, {"member": "Ir_i", "note": "Its own record has further notes. Its +4 is a form that was reached from a neighbouring charge, 0.16 eV (3% of the gap) under the search's, and other members may have such a form uncounted. It's outside the gap in r²SCAN.", "HSE06": 0.02, "DD-r²SCAN": 0.4, "HISS": 0.31, "r²SCAN": -0.45}]}, {"quantity": "the mean of the two charges' relaxation energies, in eV", "methods_and_checks": ["DFT, in supercells of 120 to 224 sites, with the screened hybrid HSE06, r²SCAN with 1/ε∞ of exact exchange (DD-r²SCAN), the middle-range hybrid HISS and plain r²SCAN. Each has its own band edges and its own curves, along the line between the two charges' minima. A small v is a vacancy. These missed their lab check: 20 in HSE06, mostly in GaN, were too large by 0.17 eV on average (53% of their mean), as an offset and not a factor, though changes within a host were good to 28%."], "members": [{"member": "Mo_i", "note": "Its own record has further notes.", "HSE06": 0.96, "DD-r²SCAN": 0.99, "HISS": 1.04, "r²SCAN": 0.88}, {"member": "Ta_i", "note": "Its own record has further notes.", "HSE06": 0.94, "DD-r²SCAN": 0.98, "HISS": 1.01, "r²SCAN": 0.88}, {"member": "W_i", "note": "Its own record has further notes.", "HSE06": 0.84, "DD-r²SCAN": 0.87, "HISS": 0.91}, {"member": "Ir_i", "note": "Its own record has further notes. Its +4 is a form that was reached from a neighbouring charge, 0.16 eV (3% of the gap) under the search's, and other members may have such a form uncounted. r²SCAN's rests on an extended curve.", "HSE06": 0.89, "DD-r²SCAN": 0.93, "HISS": 0.99, "r²SCAN": 0.73}]}, {"quantity": "the classical barrier to capturing an electron, in eV, where the level is in the gap and the curves give one under 2.5", "methods_and_checks": ["DFT, in supercells of 120 to 224 sites, with the screened hybrid HSE06, r²SCAN with 1/ε∞ of exact exchange (DD-r²SCAN), the middle-range hybrid HISS and plain r²SCAN. Each has its own band edges and its own curves, along the line between the two charges' minima. A small v is a vacancy. These missed their lab check: half of 16 in HSE06 were 0.12 to 2.3 eV where the measured activation energy is under 0.09, so a high one doesn't show that the real capture is slow."], "members": [{"member": "Mo_i", "note": "Its own record has further notes. HSE06's is over 2.5."}, {"member": "Ta_i", "note": "Its own record has further notes. HSE06's, DD-r²SCAN's and r²SCAN's rest on an extended curve."}, {"member": "W_i", "note": "Its own record has further notes. HSE06's is over 2.5."}, {"member": "Ir_i", "note": "Its own record has further notes. Its +4 is a form that was reached from a neighbouring charge, 0.16 eV (3% of the gap) under the search's, and other members may have such a form uncounted. HSE06's is over 2.5."}]}, {"quantity": "the classical barrier to capturing a hole, in eV, where the level is in the gap and the curves give one under 2.5", "methods_and_checks": ["DFT, in supercells of 120 to 224 sites, with the screened hybrid HSE06, r²SCAN with 1/ε∞ of exact exchange (DD-r²SCAN), the middle-range hybrid HISS and plain r²SCAN. Each has its own band edges and its own curves, along the line between the two charges' minima. A small v is a vacancy. These missed their lab check: half of 16 in HSE06 were 0.12 to 2.3 eV where the measured activation energy is under 0.09, so a high one doesn't show that the real capture is slow."], "members": [{"member": "Mo_i", "note": "Its own record has further notes.", "HSE06": 0.04, "HISS": 0.08, "r²SCAN": 0.01}, {"member": "Ta_i", "note": "Its own record has further notes."}, {"member": "W_i", "note": "Its own record has further notes.", "r²SCAN": 0.07}, {"member": "Ir_i", "note": "Its own record has further notes. Its +4 is a form that was reached from a neighbouring charge, 0.16 eV (3% of the gap) under the search's, and other members may have such a form uncounted.", "DD-r²SCAN": 0.07}]}]}